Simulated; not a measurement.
{"formula": "GeO2", "space_group": "C2/c", "property": "effective masses", "method": {"name": "r²SCAN without spin–orbit coupling or phonons, as the bare bands' conductivity masses, averaged over each edge's carriers at 300 K", "program": "The DFT code and BoltzTraP2 26.3.1", "known_error": "We have no test on bands as narrow as its holes', whose masses depend strongly on the functional, and whose real carriers often hop as small polarons, while in our tests the electrons' masses of 12 semiconductors were 8% off HSE06's."}, "notes": ["A carrier's mass is the harmonic mean over directions.", "The distance to the next band is the least at one k-point, among the states within 0.1 eV of the edge.", "Coordinates of k are in the reciprocal axes of the conventional cell.", "The remaining notes are on the crystal's structure and ground state.", "The gap in r²SCAN is typically 20 to 30% too narrow, by our tests."], "structure": {"cell": {"a": 11.933, "b": 8.249, "c": 5.044, "beta": 112.31}, "sites": [["Ge", "8f", 0.1391, 0.1152, 0.8149], ["O", "4c", 0.25, 0.25, 0], ["O", "4e", 0, 0.7911, 0.25], ["O", "8f", 0.1525, 0.0711, 0.4895]], "relaxed_in": "r²SCAN", "starting_structure": "a calculated one from the Alexandria database"}, "values": {"electron_mass_mₑ": 0.5, "electron_masses_by_direction_mₑ": {"at 10° from the normal to the bc plane": 0.42, "at 10° from c": 0.52, "along b": 0.6}, "electron_density_of_states_mass_mₑ": 0.5, "effective_density_of_conduction_states_at_300_K_per_cm3": 8.9e+18, "conduction_bottom_at": "Γ", "distance_to_the_next_conduction_band_eV": 3.09, "hole_mass_mₑ": 7.2, "hole_masses_by_direction_mₑ": {"at 12° from the normal to the bc plane": 4.0, "along b": 9.5, "at 12° from c": 18}, "hole_density_of_states_mass_mₑ": 13, "effective_density_of_valence_states_at_300_K_per_cm3": 1.2e+21, "valence_top_at": "zone-boundary point k = (0.5, 0.5, −0.5)", "distance_to_the_next_valence_band_eV": 0.0}, "ground_state": {"method": "r²SCAN", "program": "dft", "energy_above_hull_meV_per_atom": 114, "magnetic_order": "none"}, "notes_on_the_results": {"notes": ["The remaining notes are on the crystal's structure and ground state.", "The crystal lies 114 meV per atom above another structure of this formula, one from the Materials Project in space group P4_2/mnm."]}, "run_times": {"this_property": ["r²SCAN single point with band energies, 5 runs (12 atoms, 36 k-points): from 5 s (bands at 78 k-points) to 14 s (bands at 320 k-points) on 16 vCPUs (AMD EPYC), summing to 45 s.", "BoltzTraP2, band interpolation and Boltzmann transport (12 atoms, 7 bands, 520 irreducible k-points): 11 s on 4 vCPUs (Intel Xeon).", "Together these used 13 vCPU-minutes."]}}